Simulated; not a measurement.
{"formula": "Sr2Rh4AuSn3", "space_group": "P-4m2", "property": "orbital make-up of the electronic states", "method": {"name": "r²SCAN, with Löwdin's projections of the states", "program": "our DFT code", "known_error": "In our tests on 61 crystals, our DFT code and VASP agreed within 0.05 eV on a centre and 1 point on a share nine times in ten, but another choice of orbitals often changes a share by 10 to 60% of itself, and typically moves a centre by 0.1 eV, or by 0.3 for an early metal's d and 0.7 for a metal's p."}, "notes": ["Our DFT code projects the states on free atoms' orbitals, made orthogonal by Löwdin's method, and our own script averages over energy, so counts and shares are approximate.", "A shell's centre is the mean energy of the middle 80% of its filled states, over all its element's atoms, and its marks are the means around their 10% and 90% points. Its count includes its share of the bonds, so a formally empty shell has one too.", "Energies are from the Fermi level, and states are counted down to −12 eV, or −17 for Sn 5s and Sn 5p. A shell may have gaps between its marks, so its centre is a mean and needn't be a level. Weight in a distant band can pull a mark far out, and the centre too.", "Densities of states are of both spins, and are converged to about 5%, except beside narrow peaks and in dips. Those at the Fermi level are averaged over about 0.1 eV, so beside a steep edge they take in its tail.", "The rest of the states lies in shells that aren't named, such as most elements' outer s, or in no orbital, as between the atoms. Most metals' empty p shells aren't projected on, so their neighbours' counts and shares take in part of that weight.", "The empty d shell of Sr is projected on for the shares, and not for the counts.", "The d shell of Sr is wide enough to take in part of the neighbours' states, so its weight at the Fermi level can be too high.", "These states are calculated without spin–orbit coupling, which would split Au 5d and Sn 5p."], "values": {"filled_shells": {"Rh 4d": {"electrons_per_atom": 8.6, "centre_eV": -2.18, "lower_mark_eV": -4.0, "upper_mark_eV": -1.0}, "Au 5d": {"electrons_per_atom": 9.7, "centre_eV": -4.52, "lower_mark_eV": -5.2, "upper_mark_eV": -2.0}, "Sn 5s": {"electrons_per_atom": 1.5, "centre_eV": -7.85, "lower_mark_eV": -8.8, "upper_mark_eV": -3.5}, "Sn 5p": {"electrons_per_atom": 2.8, "centre_eV": -3.05, "lower_mark_eV": -4.9, "upper_mark_eV": -0.7}}, "states_at_the_fermi_level_per_eV_per_atom": 0.41, "mean_states_per_eV_per_atom_in_ranges_from_the_fermi_level": {"−1.5 to 0 eV": 0.87, "−0.3 to 0 eV": 0.42, "0 to 0.3 eV": 0.46, "0 to 1.5 eV": 0.52}, "shares_at_the_fermi_level_percent": {"Rh 4d": 42, "Sn 5p": 26, "Sr 4d": 15, "Au 5d": 4, "Sn 5s": 3, "the rest": 10}, "states_at_the_fermi_level_per_eV_per_atom_of_its_element": {"Sr 4d": 0.31, "Rh 4d": 0.43, "Au 5d": 0.18, "Sn 5s": 0.043, "Sn 5p": 0.36}}, "structure": {"cell": {"a": 4.481, "c": 10.846}, "sites": [["Sr", "2g", 0, 0.5, 0.2528], ["Rh", "1a", 0, 0, 0], ["Rh", "1b", 0.5, 0.5, 0], ["Rh", "2g", 0, 0.5, 0.635], ["Au", "1c", 0.5, 0.5, 0.5], ["Sn", "1d", 0, 0, 0.5], ["Sn", "2g", 0, 0.5, 0.8747]], "relaxed_in": "r²SCAN", "starting_structure": "a calculated one from the Alexandria database"}, "ground_state": {"method": "r²SCAN", "program": "our DFT code", "energy_above_hull_meV_per_atom": 59, "magnetic_order": "none"}, "notes_on_the_results": {"notes": ["Within 1.5 eV of the Fermi level the density of states, per eV and atom and averaged over about 0.1 eV, is highest (1.97) at −1.45 eV. It stays above half of that from −2.53 to −1.07 eV, which reaches beyond those 1.5 eV. Within 1.5 eV of the Fermi level it is lowest (0.39) at −0.10 eV."]}, "run_times": {"this_property": ["Our DFT code, r²SCAN single point with density of states, 2 runs (10 atoms, 256 k-points, 1,350-point k-mesh for the density of states): 31 to 39 s each on 16 vCPUs (AMD EPYC).", "Of these, the runs added for the analysis of the shells (methods run: r²SCAN) used 8.3 vCPU-minutes.", "Of these, the runs added for the analysis of the Fermi level (methods run: r²SCAN) used 10 vCPU-minutes.", "A calculation may also rest on runs that weren't added for it."]}}